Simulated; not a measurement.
{"formula": "BaCaZnP2", "space_group": "Cmc2_1", "property": "point defect", "of": {"defect": "K on Ba's site"}, "method": {"name": "HSE06 supercell at one k-point, with the atoms held where r²SCAN+rVV10 left them after a search in PBEsol, and corrected for its size", "program": "VASP 6.6.1, with our DFT code for the band gap and the permittivities, and pydefect 0.10.1 for the correction"}, "notes": ["Charges from +1 to −1 were calculated, in a supercell of 50 atoms whose images lie 10.9 Å apart. There, at one mean-value k-point, away from Γ, VASP relaxed ten defect structures with PBEsol, and then, with r²SCAN+rVV10, the best at each charge that the defect held. A relaxation stops, often at its first step in the second functional, once it is predicted to gain under 4 meV more in the first or 8 meV in the second, and that gain is counted. One that runs out of steps may have up to 50 meV left. The size correction (after Kumagai and Oba) uses a static permittivity of 15.6 to 18.4 by axis.", "Only the nearest neighbours are listed, so longer bonds may be left out.", "A shallow level's depth isn't the hybrid's own, since the model takes its mass and permittivity from the study in r²SCAN."], "caution": "Some of these results are doubtful; see the notes after them.", "structure": {"cell": {"a": 4.205, "b": 16.826, "c": 6.932}, "sites": [["Ba", "4a", 0, 0.2021, 0], ["Ca", "4a", 0, 0.0251, 0.2988], ["Zn", "4a", 0, 0.4114, 0.1404], ["P", "4a", 0, 0.1563, 0.5543], ["P", "4a", 0, 0.446, 0.5078]], "relaxed_in": "r²SCAN+rVV10", "starting_structure": "a calculated one from the Open Quantum Materials Database"}, "values": {"host_band_gap_eV": 1.19, "stable_charges": [0, -1], "transition_levels": [{"charges": "0/-1", "above_valence_band_eV": 0.03, "below_conduction_band_eV": 1.17, "kind": "shallow acceptor"}]}, "ground_state": {"method": "r²SCAN+rVV10", "program": "our DFT code", "energy_above_hull_meV_per_atom": 0, "magnetic_order": "none"}, "notes_on_the_results": {"notes": ["VASP then ran HSE06 on two of the defect's structures and on the perfect cell, with the atoms held. Those are the states that were stable in r²SCAN or might become so, and the hybrid hasn't tested any other charge. The valence-band top is the perfect cell's highest level, moved by r²SCAN's step from its k-point to the true top, and the gap of 1.2 eV is HSE06's by our DFT code.", "As the Fermi level rises through the gap, the defect's charge goes from 0 to −1. (0/−1) is shallow: no deeper state of its hole was found, and a hydrogen-like model with a calculated band mass of 0.6 free-electron masses binds it by roughly 0.028 eV. No positive state was found to be stable in the gap.", "Counting from the valence-band top, the study from r²SCAN+rVV10's energies, in the same gap, has (0/−1) shallow, about 0.028 eV from the valence-band top by a hydrogen-like model.", "At a charge of −1, it has 5 P at 3.22 to 3.31 Å, 1 Ca at 3.54 Å and 3 Zn at 3.63 to 3.81 Å, where Ba had 5 P at 3.18 to 3.26 Å, 1 Ca at 3.63 Å and 3 Zn at 3.65 to 3.78 Å.", "In HSE06 some of the charge is in a band at a charge of 0, so that state is left out.", "These further numbers aren't settled. A state at a charge of 0 isn't counted, since some of the charge is in a band. If it is counted, then by HSE06's own states, at 0 and −1, (0/−1) lies 0.11 eV above the valence-band top. The energy of so spread a hole depends on the cell. At its one k-point, the perfect crystal's highest filled level lies 0.11 eV below the valence-band top, and the hole gains up to 0.11 eV by exchange with itself.", "The remaining notes are on the crystal's structure and ground state.", "At its size, the gap in r²SCAN+rVV10 is typically 20 to 40% too narrow, by our tests, and can be under half the real one."], "on_the_method": {"known_error": "Only two deep acceptors' levels were checked, which were 0.06 and 0.13 eV deeper than measured."}}, "run_times": {"this_property": ["Our DFT code, r²SCAN single point, 2 runs (10 atoms): 11 s (48 k-points) and 21 s (162 k-points) on 4 vCPUs (AMD EPYC).", "Our DFT code, r²SCAN single point with band energies (10 atoms, 135 k-points, bands at 99 k-points): 15 s on 16 vCPUs (AMD EPYC).", "Our DFT code, r²SCAN single point with band energies (10 atoms, 135 k-points, bands at 8 k-points): 18 s on 4 vCPUs (AMD EPYC).", "Our DFT code, HSE06 single point (10 atoms, 80 k-points): 99 s on 16 vCPUs (AMD EPYC).", "Our DFT code, r²SCAN single point with band energies (10 atoms, 135 k-points, bands at 4 k-points): 17 s on 4 vCPUs (AMD EPYC).", "Our DFT code, r²SCAN DFPT Γ-point phonons, permittivity and Born charges with their ground state (10 atoms, 135 k-points, further k-points of its own for the field's response): 72 s on 16 vCPUs (AMD EPYC).", "pydefect, finite-size charge corrections, 10 runs: 1 to 3 s each on 4 vCPUs, summing to 17 s.", "Its runs, timed or not, include those on the perfect crystal, and the semilocal search for the defect's structures."]}}